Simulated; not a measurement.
{"formula": "MgRh2Ge", "space_group": "Fm-3m", "property": "orbital make-up of the electronic states", "method": {"name": "r²SCAN, with Löwdin's projections of the states", "program": "our DFT code", "known_error": "In our tests on 61 crystals, our DFT code and VASP agreed within 0.05 eV on a centre and 1 point on a share nine times in ten, but another choice of orbitals often changes a share by 10 to 60% of itself, and typically moves a centre by 0.1 eV, or by 0.3 for an early metal's d and 0.7 for a metal's p."}, "notes": ["Our DFT code projects the states on free atoms' orbitals, made orthogonal by Löwdin's method, and our own script averages over energy, so counts and shares are approximate.", "A shell's centre is the mean energy of the middle 80% of its filled states, over all its element's atoms, and its marks are the means around their 10% and 90% points. Its count includes its share of the bonds, so a formally empty shell has one too.", "Energies are from the Fermi level, and states are counted down to −12 eV, or −17 for Ge 4s and Ge 4p. A shell may have gaps between its marks, so its centre is a mean and needn't be a level. Weight in a distant band can pull a mark far out, and the centre too.", "Densities of states are of both spins, and are converged to about 5%, except beside narrow peaks and in dips. Those at the Fermi level are averaged over about 0.1 eV, so beside a steep edge they take in its tail.", "The rest of the states lies in shells that aren't named, such as most elements' outer s, or in no orbital, as between the atoms. Most metals' empty p shells aren't projected on, so their neighbours' counts and shares take in part of that weight."], "structure": {"cell": {"a": 6.052}, "sites": [["Mg", "4a", 0, 0, 0], ["Rh", "8c", 0.25, 0.25, 0.25], ["Ge", "4b", 0.5, 0.5, 0.5]], "relaxed_in": "r²SCAN", "starting_structure": "a calculated one from the Materials Project"}, "values": {"filled_shells": {"Rh 4d": {"electrons_per_atom": 8.6, "centre_eV": -3.24, "lower_mark_eV": -5.4, "upper_mark_eV": -1.7}, "Ge 4s": {"electrons_per_atom": 1.4, "centre_eV": -10.37, "lower_mark_eV": -11.3, "upper_mark_eV": -5.7}, "Ge 4p": {"electrons_per_atom": 3.0, "centre_eV": -5.0, "lower_mark_eV": -6.8, "upper_mark_eV": -1.9}}, "states_at_the_fermi_level_per_eV_per_atom": 0.27, "mean_states_per_eV_per_atom_in_ranges_from_the_fermi_level": {"−1.5 to 0 eV": 0.22, "−0.3 to 0 eV": 0.2, "0 to 0.3 eV": 0.66, "0 to 1.5 eV": 0.5}, "shares_at_the_fermi_level_percent": {"Rh 4d": 66, "Ge 4p": 22, "Ge 4s": 2, "the rest": 9}, "states_at_the_fermi_level_per_eV_per_atom_of_its_element": {"Rh 4d": 0.36, "Ge 4s": 0.024, "Ge 4p": 0.24}}, "ground_state": {"method": "r²SCAN", "program": "our DFT code", "energy_above_hull_meV_per_atom": 0, "magnetic_order": "none"}, "notes_on_the_results": {"notes": ["Within 1.5 eV of the Fermi level the density of states, per eV and atom and averaged over about 0.1 eV, is highest (0.88) at +0.25 eV. It stays above half of that from +0.08 to +0.88 eV. Within 1.5 eV of the Fermi level it is lowest (0.16) at −0.40 eV."]}, "run_times": {"this_property": ["Our DFT code, r²SCAN single point with density of states (4 atoms, 10×10×10 k-mesh, 19×19×19 k-mesh for the density of states): 12 s on 4 vCPUs (AMD EPYC)."]}}